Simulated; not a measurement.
{"material": "amorphous Zr₁O₁.₄₅N₀.₃₆ on Ge", "family": "amorphous insulators on silicon, germanium and other cubic channels", "design": {"channel": "Ge", "host": "Zr", "guest": null, "share": 0.3, "nitrogen": 0.2}, "what": "one periodic stack of amorphous Zr₁O₁.₄₅N₀.₃₆ and Ge(001), with two interfaces", "formula": "Zr45Ge88N20O76", "method": "A stack is periodic, with two abrupt interfaces on Ge(001), and has no native oxide, interlayer, hydrogen or fixed charge. The insulator has just enough extra anions to take the electrons of the faces' cut bonds. The insulator was melted and quenched between the faces by the learned potential PET-MAD, with every mass set to 25 u, under restraints that keep the channel whole, its back bonds free of anions, the anions apart and the film unpolarised. Then r²SCAN relaxed it for up to about eight steps at one k-point, with the channel's inner planes held, and lined up the two sides by the potentials at their atoms. The insulator's edges are medians over 6 cells of the glass alone, which PET-MAD quenched and r²SCAN relaxed. They are from PBE0 with 1/ε∞ of exact exchange, in one snapshot of PET-MAD's zero-point and 300 K vibrations. The channel's edges are HSE06's at r²SCAN's lattice, with the valence edge raised as spin–orbit coupling raises r²SCAN's. The code is our DFT code, but for the channel's lattice and spin–orbit shift and the glass's ε∞, which are VASP's.", "check_against_measurements": {"summary": "This method failed its check, against internal photoemission from one group on 12 channels and photoemission from seven groups on silicon. Between channels, a change in the insulator's conduction edge over the channel's valence edge was 0.68 eV off (root mean square), where 0.5 was allowed and predicting no change gives 0.70. A change of insulator was 0.69 eV off for electrons, against 0.64, and 0.87 for holes, against 0.92. Without silica, both were about twice as far off as predicting no change. Against internal photoemission, the conduction edges of insulators other than silica lay 0.5 eV too low on silicon, on average, and 0.5 eV too high on germanium. Barriers for holes were 0.7 eV too high on average, and Al₂O₃'s and HfO₂'s on silicon 0.9 to 2.3 eV too high. Nine of the alloy channels weren't compared, SiGe among them. The channel's gap, which the barrier for electrons subtracts, is unchecked, as are the density, the permittivity and the bonds.", "properties": {}}, "caveats": ["The potential feels no long-range field, and it sets where the ions near the interface end up, and so the interface's dipole. Melting eight pairs again in r²SCAN moved their mean barriers by up to 0.7 eV, and the standard errors leave that out.", "A stack has a gap if r²SCAN gives it over 0.3 eV at its one k-point. The others are averaged in, and the mean is unsound if they are the majority.", "By our own rule, a cell is partly crystallised if its cations' strongest Bragg peak is over half a perfect crystal's. Glassy ones have 0.15 to 0.4 of it, and some lie between.", "The hybrid's gaps of these glasses can miss those of real films by about 2 eV either way. Silica's is 9.9 eV against a measured 8.9 (Afanas'ev and Stesmans, 2000)."], "this_stack": {"electron_barrier_ev": 2.357, "hole_barrier_ev": 1.163, "r2scan_gap_at_one_k_point_ev": 0.106}, "mean_of_all_stacks": {"electron_barrier_ev": 1.757, "hole_barrier_ev": 1.764, "percent_with_a_gap": 70.0}, "partly_crystallised": false, "strongest_bragg_peak_of_the_cations": 0.284, "mean_atom_of_the_channel_faces": {"bonds_to_insulator_anions": 1.75, "bonds_to_insulator_cations": 0.0, "bonds_along_the_face": 0.25, "share_with_under_four_bonds": 0.0}, "largest_force_left_ev_angstrom": 0.074, "quench_ps": 14.1, "structure_from_learned_potential": {"lattice_angstrom": [[11.361, 0.0, 0.0], [0.0, 11.361, 0.0], [0.0, 0.0, 31.536]], "sites_fractional": [["Ge", 0.057, 0.062, 0.4502], ["Ge", 0.2183, 0.2153, 0.4418], ["Ge", 0.9693, 0.4631, 0.4526], ["Ge", 0.2793, 0.7472, 0.459], ["Ge", 0.5538, 0.0444, 0.451], ["Ge", 0.7604, 0.2534, 0.4429], ["Ge", 0.5297, 0.5476, 0.4514], ["Ge", 0.7348, 0.749, 0.4523], ["Ge", 0.1258, 0.3794, 0.4049], ["Ge", 0.3884, 0.1274, 0.4061], ["Ge", 0.1419, 0.8832, 0.4146], ["Ge", 0.383, 0.6347, 0.4038], ["Ge", 0.6299, 0.3902, 0.4054], ["Ge", 0.8915, 0.1271, 0.4026], ["Ge", 0.6372, 0.8884, 0.4037], ["Ge", 0.88, 0.6288, 0.4105], ["Ge", 0.0055, 0.2573, 0.3581], ["Ge", 0.2581, 0.0002, 0.3623], ["Ge", 0.0088, 0.7568, 0.3658], ["Ge", 0.2541, 0.5054, 0.3614], ["Ge", 0.5042, 0.2598, 0.3612], ["Ge", 0.7606, 0.006, 0.359], ["Ge", 0.5077, 0.7599, 0.3602], ["Ge", 0.7568, 0.5096, 0.3607], ["Ge", 0.125, 0.125, 0.3152], ["Ge", 0.375, 0.375, 0.3152], ["Ge", 0.125, 0.625, 0.3152], ["Ge", 0.375, 0.875, 0.3152], ["Ge", 0.625, 0.125, 0.3152], ["Ge", 0.875, 0.375, 0.3152], ["Ge", 0.625, 0.625, 0.3152], ["Ge", 0.875, 0.875, 0.3152], ["Ge", 0.0, 0.0, 0.2702], ["Ge", 0.25, 0.25, 0.2702], ["Ge", 0.0, 0.5, 0.2702], ["Ge", 0.25, 0.75, 0.2702], ["Ge", 0.5, 0.0, 0.2702], ["Ge", 0.75, 0.25, 0.2702], ["Ge", 0.5, 0.5, 0.2702], ["Ge", 0.75, 0.75, 0.2702], ["Ge", 0.125, 0.375, 0.2252], ["Ge", 0.375, 0.125, 0.2252], ["Ge", 0.125, 0.875, 0.2252], ["Ge", 0.375, 0.625, 0.2252], ["Ge", 0.625, 0.375, 0.2252], ["Ge", 0.875, 0.125, 0.2252], ["Ge", 0.625, 0.875, 0.2252], ["Ge", 0.875, 0.625, 0.2252], ["Ge", 0.0, 0.25, 0.1801], ["Ge", 0.25, 0.0, 0.1801], ["Ge", 0.0, 0.75, 0.1801], ["Ge", 0.25, 0.5, 0.1801], ["Ge", 0.5, 0.25, 0.1801], ["Ge", 0.75, 0.0, 0.1801], ["Ge", 0.5, 0.75, 0.1801], ["Ge", 0.75, 0.5, 0.1801], ["Ge", 0.125, 0.125, 0.1351], ["Ge", 0.375, 0.375, 0.1351], ["Ge", 0.125, 0.625, 0.1351], ["Ge", 0.375, 0.875, 0.1351], ["Ge", 0.625, 0.125, 0.1351], ["Ge", 0.875, 0.375, 0.1351], ["Ge", 0.625, 0.625, 0.1351], ["Ge", 0.875, 0.875, 0.1351], ["Ge", 0.995, 0.0046, 0.092], ["Ge", 0.2551, 0.2455, 0.0918], ["Ge", 0.0007, 0.4995, 0.0895], ["Ge", 0.2525, 0.7498, 0.0885], ["Ge", 0.5016, 0.0002, 0.0864], ["Ge", 0.7456, 0.2529, 0.0861], ["Ge", 0.5046, 0.4988, 0.0879], ["Ge", 0.7467, 0.7514, 0.0896], ["Ge", 0.131, 0.37, 0.0488], ["Ge", 0.3729, 0.1276, 0.0419], ["Ge", 0.1277, 0.8887, 0.0499], ["Ge", 0.3745, 0.6179, 0.0423], ["Ge", 0.6256, 0.38, 0.0361], ["Ge", 0.8707, 0.1196, 0.044], ["Ge", 0.6281, 0.8733, 0.0404], ["Ge", 0.8747, 0.6273, 0.0464], ["Ge", 0.0256, 0.2235, 0.0055], ["Ge", 0.2182, 0.0262, 0.9987], ["Ge", 0.9964, 0.7693, 0.0085], ["Ge", 0.2833, 0.4538, 0.0013], ["Ge", 0.4447, 0.2979, 0.9988], ["Ge", 0.784, 0.9684, 0.9951], ["Ge", 0.5211, 0.7225, 0.9967], ["Ge", 0.749, 0.529, 0.9919], ["O", 0.2816, 0.4927, 0.846], ["O", 0.2935, 0.0201, 0.8801], ["Zr", 0.1054, 0.4109, 0.7148], ["O", 0.0392, 0.9578, 0.886], ["O", 0.3399, 0.343, 0.6164], ["O", 0.9259, 0.8452, 0.8138], ["O", 0.7392, 0.4807, 0.7561], ["O", 0.9925, 0.7823, 0.5297], ["Zr", 0.1265, 0.1518, 0.7599], ["O", 0.7403, 0.5094, 0.5456], ["N", 0.2441, 0.6917, 0.5809], ["Zr", 0.9046, 0.2777, 0.8136], ["O", 0.902, 0.455, 0.8315], ["Zr", 0.5726, 0.9559, 0.6277], ["O", 0.2663, 0.4689, 0.6818], ["Zr", 0.6706, 0.5893, 0.6022], ["Zr", 0.5398, 0.8098, 0.7981], ["N", 0.2113, 0.5181, 0.7626], ["Zr", 0.3713, 0.4201, 0.8969], ["O", 0.7045, 0.3226, 0.8295], ["O", 0.3524, 0.6762, 0.6563], ["O", 0.2011, 0.7969, 0.7244], ["O", 0.546, 0.1072, 0.8502], ["Zr", 0.5259, 0.2701, 0.6288], ["O", 0.8203, 0.713, 0.5929], ["N", 0.5676, 0.4373, 0.5991], ["Zr", 0.0958, 0.3315, 0.9199], ["Zr", 0.5923, 0.3983, 0.539], ["Zr", 0.3616, 0.6229, 0.5381], ["O", 0.6694, 0.9228, 0.8124], ["Zr", 0.308, 0.8258, 0.6216], ["N", 0.1304, 0.1398, 0.9742], ["Zr", 0.8699, 0.3875, 0.5376], ["Zr", 0.3168, 0.2977, 0.5492], ["O", 0.2522, 0.2687, 0.4922], ["O", 0.9395, 0.9842, 0.5864], ["O", 0.8206, 0.513, 0.9434], ["O", 0.2872, 0.9271, 0.9643], ["O", 0.4398, 0.8859, 0.6706], ["Zr", 0.6174, 0.1191, 0.5393], ["Zr", 0.018, 0.9868, 0.6646], ["O", 0.8085, 0.0161, 0.8653], ["O", 0.7502, 0.8325, 0.5016], ["O", 0.5458, 0.1717, 0.7509], ["O", 0.4371, 0.2948, 0.8565], ["O", 0.3491, 0.7426, 0.8007], ["O", 0.1644, 0.9357, 0.8149], ["N", 0.2185, 0.635, 0.492], ["O", 0.62, 0.027, 0.6881], ["Zr", 0.7764, 0.8095, 0.7023], ["O", 0.2391, 0.2422, 0.8964], ["O", 0.0326, 0.0656, 0.5051], ["O", 0.7935, 0.1744, 0.7726], ["N", 0.0632, 0.4888, 0.8905], ["O", 0.2232, 0.1703, 0.5762], ["O", 0.7291, 0.5965, 0.8628], ["O", 0.9966, 0.5046, 0.5073], ["Zr", 0.8408, 0.9874, 0.7999], ["O", 0.4712, 0.7552, 0.9449], ["N", 0.5067, 0.8308, 0.8655], ["O", 0.4944, 0.5341, 0.8978], ["N", 0.904, 0.869, 0.9779], ["Zr", 0.2728, 0.8886, 0.7689], ["Zr", 0.2504, 0.6321, 0.7122], ["N", 0.6087, 0.6725, 0.473], ["O", 0.4663, 0.4862, 0.5006], ["O", 0.6178, 0.1255, 0.6072], ["N", 0.6628, 0.1528, 0.4713], ["Zr", 0.5611, 0.8286, 0.5256], ["O", 0.8644, 0.1307, 0.6714], ["N", 0.2436, 0.4704, 0.9452], ["O", 0.4505, 0.9188, 0.7598], ["O", 0.0713, 0.6457, 0.8175], ["O", 0.1079, 0.368, 0.6418], ["Zr", 0.3813, 0.5614, 0.7956], ["Zr", 0.7647, 0.4817, 0.6938], ["Zr", 0.6365, 0.9681, 0.881], ["O", 0.444, 0.8982, 0.5866], ["O", 0.5526, 0.6356, 0.817], ["Zr", 0.5554, 0.2477, 0.8095], ["O", 0.8089, 0.9562, 0.7358], ["O", 0.7217, 0.8097, 0.9017], ["Zr", 0.0718, 0.8031, 0.8453], ["O", 0.2303, 0.7561, 0.8906], ["O", 0.0962, 0.678, 0.9804], ["N", 0.4888, 0.2445, 0.5514], ["N", 0.8461, 0.6421, 0.6989], ["Zr", 0.8862, 0.8934, 0.911], ["O", 0.2825, 0.0543, 0.7396], ["O", 0.6558, 0.8066, 0.6518], ["O", 0.0125, 0.2464, 0.87], ["O", 0.725, 0.2748, 0.5387], ["O", 0.0534, 0.0235, 0.7231], ["O", 0.6156, 0.579, 0.6669], ["O", 0.4959, 0.0124, 0.9229], ["Zr", 0.6769, 0.4949, 0.812], ["N", 0.0414, 0.3333, 0.775], ["O", 0.183, 0.2536, 0.7092], ["O", 0.6655, 0.2947, 0.6777], ["Zr", 0.0479, 0.1178, 0.5673], ["Zr", 0.1044, 0.4793, 0.8188], ["O", 0.627, 0.7614, 0.7378], ["Zr", 0.516, 0.7136, 0.689], ["O", 0.9257, 0.3825, 0.6949], ["Zr", 0.9497, 0.2717, 0.6411], ["O", 0.9923, 0.1061, 0.8072], ["O", 0.2221, 0.1711, 0.8116], ["Zr", 0.2403, 0.2183, 0.6461], ["N", 0.4077, 0.1495, 0.6592], ["Zr", 0.8524, 0.8536, 0.5582], ["Zr", 0.1426, 0.631, 0.923], ["O", 0.4473, 0.2799, 0.9418], ["Zr", 0.4475, 0.0594, 0.7144], ["O", 0.0438, 0.5608, 0.5938], ["Zr", 0.589, 0.6874, 0.8923], ["O", 0.976, 0.3237, 0.9664], ["O", 0.3962, 0.7749, 0.4993], ["N", 0.8646, 0.3496, 0.4715], ["N", 0.0729, 0.14, 0.6358], ["O", 0.0981, 0.6032, 0.673], ["Zr", 0.8915, 0.5644, 0.8881], ["O", 0.1673, 0.9121, 0.6378], ["O", 0.5109, 0.4237, 0.7941], ["Zr", 0.0903, 0.644, 0.5384], ["N", 0.5185, 0.994, 0.5038], ["O", 0.6736, 0.9305, 0.5688], ["O", 0.9179, 0.8335, 0.6589], ["Zr", 0.1325, 0.1006, 0.8585], ["Zr", 0.73, 0.1485, 0.7119], ["O", 0.7513, 0.0118, 0.9427], ["O", 0.5347, 0.6789, 0.5655], ["Zr", 0.3629, 0.8742, 0.9101], ["N", 0.9511, 0.2663, 0.5752], ["O", 0.4247, 0.6255, 0.7343], ["O", 0.2655, 0.4712, 0.5575], ["N", 0.9763, 0.7224, 0.899], ["Zr", 0.4103, 0.1482, 0.8944], ["Zr", 0.2103, 0.5135, 0.622], ["O", 0.6354, 0.6299, 0.974], ["O", 0.8209, 0.5028, 0.6293], ["Zr", 0.9394, 0.6508, 0.6435]]}, "structure_after_r2scan": {"lattice_angstrom": [[11.361, 0.0, 0.0], [0.0, 11.361, 0.0], [0.0, 0.0, 31.536]], "sites_fractional": [["Ge", 0.0499, 0.0542, 0.4508], ["Ge", 0.2082, 0.2092, 0.4433], ["Ge", 0.9587, 0.4528, 0.4544], ["Ge", 0.2676, 0.7332, 0.4593], ["Ge", 0.5443, 0.0359, 0.4512], ["Ge", 0.7515, 0.2438, 0.4444], ["Ge", 0.5208, 0.5405, 0.4516], ["Ge", 0.7253, 0.7421, 0.4533], ["Ge", 0.1198, 0.375, 0.4058], ["Ge", 0.3816, 0.1258, 0.4067], ["Ge", 0.1365, 0.8772, 0.4137], ["Ge", 0.3762, 0.6285, 0.4028], ["Ge", 0.6237, 0.3851, 0.4058], ["Ge", 0.886, 0.1218, 0.4025], ["Ge", 0.6312, 0.8826, 0.4035], ["Ge", 0.8761, 0.624, 0.4115], ["Ge", 0.0006, 0.2535, 0.3586], ["Ge", 0.2546, 0.9976, 0.3624], ["Ge", 0.0053, 0.7522, 0.3656], ["Ge", 0.2484, 0.4998, 0.3612], ["Ge", 0.5, 0.2551, 0.3615], ["Ge", 0.7558, 0.0016, 0.3592], ["Ge", 0.5032, 0.7551, 0.3603], ["Ge", 0.7526, 0.506, 0.3618], ["Ge", 0.125, 0.125, 0.3152], ["Ge", 0.375, 0.375, 0.3152], ["Ge", 0.125, 0.625, 0.3152], ["Ge", 0.375, 0.875, 0.3152], ["Ge", 0.625, 0.125, 0.3152], ["Ge", 0.875, 0.375, 0.3152], ["Ge", 0.625, 0.625, 0.3152], ["Ge", 0.875, 0.875, 0.3152], ["Ge", 0.0, 0.0, 0.2702], ["Ge", 0.25, 0.25, 0.2702], ["Ge", 0.0, 0.5, 0.2702], ["Ge", 0.25, 0.75, 0.2702], ["Ge", 0.5, 0.0, 0.2702], ["Ge", 0.75, 0.25, 0.2702], ["Ge", 0.5, 0.5, 0.2702], ["Ge", 0.75, 0.75, 0.2702], ["Ge", 0.125, 0.375, 0.2252], ["Ge", 0.375, 0.125, 0.2252], ["Ge", 0.125, 0.875, 0.2252], ["Ge", 0.375, 0.625, 0.2252], ["Ge", 0.625, 0.375, 0.2252], ["Ge", 0.875, 0.125, 0.2252], ["Ge", 0.625, 0.875, 0.2252], ["Ge", 0.875, 0.625, 0.2252], ["Ge", 0.0, 0.25, 0.1801], ["Ge", 0.25, 0.0, 0.1801], ["Ge", 0.0, 0.75, 0.1801], ["Ge", 0.25, 0.5, 0.1801], ["Ge", 0.5, 0.25, 0.1801], ["Ge", 0.75, 0.0, 0.1801], ["Ge", 0.5, 0.75, 0.1801], ["Ge", 0.75, 0.5, 0.1801], ["Ge", 0.125, 0.125, 0.1351], ["Ge", 0.375, 0.375, 0.1351], ["Ge", 0.125, 0.625, 0.1351], ["Ge", 0.375, 0.875, 0.1351], ["Ge", 0.625, 0.125, 0.1351], ["Ge", 0.875, 0.375, 0.1351], ["Ge", 0.625, 0.625, 0.1351], ["Ge", 0.875, 0.875, 0.1351], ["Ge", 0.9949, 0.0035, 0.0926], ["Ge", 0.2541, 0.2439, 0.0922], ["Ge", 0.9994, 0.499, 0.0901], ["Ge", 0.2542, 0.7463, 0.0896], ["Ge", 0.5017, 0.9988, 0.0873], ["Ge", 0.7446, 0.2524, 0.0867], ["Ge", 0.5034, 0.4985, 0.0876], ["Ge", 0.7462, 0.7511, 0.0899], ["Ge", 0.1275, 0.3675, 0.0497], ["Ge", 0.3704, 0.1229, 0.0431], ["Ge", 0.1226, 0.8784, 0.0522], ["Ge", 0.3689, 0.6139, 0.0417], ["Ge", 0.6206, 0.3742, 0.0359], ["Ge", 0.8659, 0.1147, 0.0451], ["Ge", 0.6234, 0.8697, 0.0407], ["Ge", 0.8701, 0.6231, 0.0468], ["Ge", 0.0246, 0.2159, 0.0078], ["Ge", 0.2176, 0.0121, 0.0019], ["Ge", 0.9905, 0.7648, 0.0085], ["Ge", 0.2749, 0.4497, 0.0009], ["Ge", 0.4366, 0.2935, 0.9991], ["Ge", 0.7793, 0.9624, 0.9956], ["Ge", 0.5148, 0.7186, 0.9972], ["Ge", 0.7415, 0.524, 0.9934], ["O", 0.2646, 0.4798, 0.8465], ["O", 0.2761, 0.0092, 0.8823], ["Zr", 0.085, 0.3967, 0.7151], ["O", 0.0229, 0.9486, 0.8868], ["O", 0.3243, 0.3291, 0.6175], ["O", 0.9052, 0.8349, 0.8186], ["O", 0.7241, 0.4605, 0.7563], ["O", 0.9754, 0.7714, 0.5311], ["Zr", 0.1086, 0.1377, 0.7603], ["O", 0.721, 0.4983, 0.5454], ["N", 0.2283, 0.6809, 0.5811], ["Zr", 0.8865, 0.2645, 0.8144], ["O", 0.8851, 0.4422, 0.8325], ["Zr", 0.5508, 0.9415, 0.6276], ["O", 0.247, 0.4541, 0.6834], ["Zr", 0.6523, 0.576, 0.603], ["Zr", 0.5204, 0.7955, 0.7975], ["N", 0.1911, 0.504, 0.7639], ["Zr", 0.3566, 0.4094, 0.897], ["O", 0.6873, 0.3093, 0.83], ["O", 0.3279, 0.6604, 0.6566], ["O", 0.1827, 0.7842, 0.724], ["O", 0.5253, 0.0936, 0.8494], ["Zr", 0.51, 0.2575, 0.6304], ["O", 0.8018, 0.6983, 0.5937], ["N", 0.5504, 0.4224, 0.5984], ["Zr", 0.0813, 0.3238, 0.9197], ["Zr", 0.5748, 0.3868, 0.5386], ["Zr", 0.3451, 0.6107, 0.5391], ["O", 0.6512, 0.9076, 0.8125], ["Zr", 0.2874, 0.8154, 0.6227], ["N", 0.1233, 0.1215, 0.9785], ["Zr", 0.8536, 0.3777, 0.5395], ["Zr", 0.3002, 0.2843, 0.5511], ["O", 0.2311, 0.263, 0.494], ["O", 0.921, 0.972, 0.5877], ["O", 0.8121, 0.5037, 0.9451], ["O", 0.2805, 0.9098, 0.9678], ["O", 0.4186, 0.8701, 0.6706], ["Zr", 0.6027, 0.109, 0.5403], ["Zr", 0.9959, 0.9737, 0.6654], ["O", 0.7887, 0.008, 0.8654], ["O", 0.7371, 0.8239, 0.5023], ["O", 0.5293, 0.156, 0.7508], ["O", 0.424, 0.284, 0.8577], ["O", 0.3307, 0.7281, 0.7999], ["O", 0.1474, 0.9241, 0.8152], ["N", 0.2015, 0.6245, 0.4922], ["O", 0.6014, 0.0081, 0.6881], ["Zr", 0.752, 0.7963, 0.7013], ["O", 0.2241, 0.2314, 0.8982], ["O", 0.0193, 0.0531, 0.5048], ["O", 0.7735, 0.158, 0.7738], ["N", 0.0471, 0.48, 0.8915], ["O", 0.2068, 0.1561, 0.5774], ["O", 0.7116, 0.5802, 0.8642], ["O", 0.9821, 0.4936, 0.509], ["Zr", 0.8211, 0.9753, 0.8002], ["O", 0.4617, 0.7466, 0.9455], ["N", 0.4877, 0.8187, 0.8657], ["O", 0.4785, 0.5242, 0.9008], ["N", 0.8969, 0.8623, 0.9782], ["Zr", 0.2538, 0.8752, 0.7686], ["Zr", 0.2289, 0.6177, 0.7136], ["N", 0.5999, 0.6638, 0.4731], ["O", 0.4536, 0.4792, 0.499], ["O", 0.5982, 0.1117, 0.6073], ["N", 0.6558, 0.1399, 0.4708], ["Zr", 0.5465, 0.8161, 0.5257], ["O", 0.8447, 0.1159, 0.6718], ["N", 0.2286, 0.4609, 0.9457], ["O", 0.4314, 0.9056, 0.7601], ["O", 0.0504, 0.6346, 0.8188], ["O", 0.0904, 0.3544, 0.6418], ["Zr", 0.3636, 0.5466, 0.7957], ["Zr", 0.7419, 0.4625, 0.6939], ["Zr", 0.6173, 0.9562, 0.8799], ["O", 0.4232, 0.8856, 0.5864], ["O", 0.5356, 0.6216, 0.8178], ["Zr", 0.539, 0.2345, 0.8092], ["O", 0.7883, 0.9426, 0.7363], ["O", 0.7058, 0.7995, 0.9013], ["Zr", 0.0563, 0.7914, 0.8459], ["O", 0.2144, 0.7478, 0.8913], ["O", 0.0889, 0.6697, 0.9822], ["N", 0.4725, 0.2316, 0.549], ["N", 0.8177, 0.6284, 0.698], ["Zr", 0.8689, 0.885, 0.9097], ["O", 0.2639, 0.0406, 0.7398], ["O", 0.6315, 0.7875, 0.6508], ["O", 0.9987, 0.2374, 0.8705], ["O", 0.7092, 0.2642, 0.5384], ["O", 0.0335, 0.0103, 0.7238], ["O", 0.5919, 0.5593, 0.6667], ["O", 0.4813, 0.002, 0.9231], ["Zr", 0.6613, 0.4812, 0.8123], ["N", 0.0214, 0.3206, 0.7754], ["O", 0.1623, 0.2392, 0.7095], ["O", 0.6463, 0.2796, 0.6778], ["Zr", 0.0309, 0.1041, 0.5683], ["Zr", 0.0852, 0.4667, 0.8189], ["O", 0.6034, 0.7471, 0.737], ["Zr", 0.4936, 0.695, 0.6884], ["O", 0.9055, 0.3696, 0.6948], ["Zr", 0.9307, 0.2585, 0.6415], ["O", 0.9745, 0.094, 0.8082], ["O", 0.2059, 0.1584, 0.8121], ["Zr", 0.2216, 0.2045, 0.6467], ["N", 0.3903, 0.1358, 0.6596], ["Zr", 0.8345, 0.8406, 0.5601], ["Zr", 0.1268, 0.6231, 0.9236], ["O", 0.433, 0.2698, 0.9427], ["Zr", 0.4289, 0.0447, 0.7147], ["O", 0.0292, 0.5498, 0.5949], ["Zr", 0.573, 0.6756, 0.8921], ["O", 0.97, 0.3111, 0.9683], ["O", 0.384, 0.763, 0.4983], ["N", 0.8553, 0.3391, 0.4728], ["N", 0.0527, 0.1274, 0.6361], ["O", 0.0754, 0.584, 0.6759], ["Zr", 0.8767, 0.5549, 0.8883], ["O", 0.146, 0.9019, 0.6376], ["O", 0.4943, 0.4097, 0.7944], ["Zr", 0.0741, 0.6351, 0.54], ["N", 0.5094, 0.9826, 0.5033], ["O", 0.6552, 0.9151, 0.57], ["O", 0.8981, 0.8181, 0.6597], ["Zr", 0.1166, 0.0892, 0.8589], ["Zr", 0.712, 0.1284, 0.7131], ["O", 0.7416, 0.0027, 0.9437], ["O", 0.5176, 0.666, 0.5651], ["Zr", 0.3489, 0.8633, 0.9105], ["N", 0.933, 0.2523, 0.5756], ["O", 0.4045, 0.6074, 0.7344], ["O", 0.2548, 0.4604, 0.5587], ["N", 0.9631, 0.7121, 0.9008], ["Zr", 0.3947, 0.1379, 0.895], ["Zr", 0.1948, 0.5004, 0.6237], ["O", 0.6294, 0.6256, 0.9759], ["O", 0.8025, 0.4865, 0.6293], ["Zr", 0.9195, 0.6348, 0.6452]]}, "definitions": "The barrier for holes is the channel's valence edge less the insulator's, and that for electrons is the insulator's conduction edge less the channel's. By our own rule, the glass's valence edge passes over one filled level for every 20 anions, which in oxides usually puts it 0.2 to 0.7 eV under the highest, and with nitrogen can put it further. Its conduction edge passes over up to as many empty levels that are spread over fewer than ten atoms.", "run_times": ["r²SCAN and HSE06 on the channel's crystal in our DFT code (8 atoms): 44 s on 16 vCPUs (Intel Xeon).", "melt, quench and vibrations of the glass with PET-MAD, 6 runs (101 atoms): 2,112 to 2,162 s each on 4 vCPUs (AMD EPYC).", "r²SCAN relaxation of the glass in our DFT code, 6 runs (101 atoms): 88 to 740 s each on 16 vCPUs (AMD EPYC).", "levels of the glass in our DFT code, once with HSE06 and twice with dielectric-dependent PBE0, 6 runs (101 atoms): 194 to 850 s each on 16 vCPUs (AMD EPYC, Intel Xeon).", "melt and quench of the insulator on the channel with PET-MAD, 10 runs (229 atoms): 577 to 1,479 s each on 16 vCPUs (AMD EPYC, Intel Xeon).", "r²SCAN relaxation of the stack in our DFT code, 10 runs (229 atoms): 229 to 652 s each on 16 vCPUs (AMD EPYC, Intel Xeon)."]}